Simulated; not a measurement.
{"formula": "Ru", "space_group": "P6_3/mmc", "property": "surface energy and work function", "of": {"face": "(1 0 -1 1)", "termination": "Ru, with Ru at 0.34 Å beneath it as cut"}, "method": {"name": "r²SCAN on a slab", "program": "dft", "known_error": "In our r²SCAN tests, work functions were 0.2 eV too low on average and up to 0.7 (37 faces of 16 crystals), and five elements' mean surface energies within 21% of measurement; compounds' are untested."}, "notes": ["The surface stress is rough: in our test on one face of a metal, it went from 0.8 to 1.9 N/m with the mesh and the thickness.", "The cut breaks 53.2 Ru–Ru (2.64 to 2.70 Å) bonds per nm², for the two new faces together.", "The slab is bare and stoichiometric. A learned potential (PET-OMat) chose its cut and starting positions, from which r²SCAN relaxed it. A reconstruction may have been missed, and no other thickness was tried."], "structure": {"cell": {"a": 2.704, "c": 4.261}, "sites": [["Ru", "2c", "1/3", "2/3", 0.25]], "relaxed_in": "r²SCAN", "starting_structure": "a measured one from the Crystallography Open Database", "slab": {"atoms": 16, "thickness_A": 16.4, "surface_cell": {"a": 2.7, "b": 5.05, "gamma": 74.5}}}, "values": {"surface_energy_J_per_m2": 3.16, "work_function_eV": 4.95, "tensile_surface_stress_averaged_over_directions_N_per_m": 3.1, "outer_atoms_move_out_from_slab_middle_A": {"Ru": -0.1}}, "measured": ["The measured work function is 5.4 eV, on the (0001) face (quoted by Jiang et al., arXiv:0901.1101, 2009).", "A measured value depends on the face, and on how clean and flat the surface was.", "Measured on Ru (P63/mmc): work function 4.8 eV (approximate).", "Measured on Ru (hcp, P63/mmc): work function 4.71 eV (298 K).", "Measured on Ru (P63/mmc): work function 4.5 eV."], "ground_state": {"method": "r²SCAN", "program": "dft", "energy_above_hull_meV_per_atom": 0, "magnetic_order": "none"}, "run_times": {"this_property": ["The learned potential PET-OMat, screening and relaxations of candidate slabs, 3 runs (at most 112 atoms): from 16 s (1 face) to 64 s (12 faces) on 16 vCPUs (AMD EPYC), summing to 1.7 min.", "r²SCAN relaxation in a fixed cell (8 atoms, 196 k-points, cell with vacuum, 4 steps): 13 s on 4 vCPUs (AMD EPYC).", "r²SCAN relaxation in a fixed cell, 2 runs (cell with vacuum): 22 s (14 atoms, 126 k-points, 3 steps) and 64 s (16 atoms, 112 k-points, 4 steps) on 16 vCPUs (AMD EPYC).", "r²SCAN single point, 4 runs: from 2 s (2 atoms, 6,400 k-points) to 21 s (2 atoms, 7,040 k-points) on 4 vCPUs (AMD EPYC), summing to 40 s.", "r²SCAN single point, 2 runs (cell with vacuum): 14 s (14 atoms, 260 k-points) and 31 s (16 atoms, 220 k-points) on 16 vCPUs (AMD EPYC).", "Together these used 65 vCPU-minutes.", "These runs were for 3 cuts of its faces together."]}}